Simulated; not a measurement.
{"film": "amorphous In–Ga–Zn oxide (In:Ga:Zn = 3:1:1)", "defect": "an oxygen vacancy", "method": "Plane-wave PAW DFT in VASP 6.6.1, with the potentials In_d, Ga_d_GW, Zn, O and H, at 450 eV, in a periodic amorphous cell of about 72 metal atoms, made self-consistent at the one k-point (¼, ¼, ¼). Each run begins with a rough one in PBEsol, which in a charged cell gives a BRMIX warning, as it starts from neutral atoms. Every run is a single point at a structure that r²SCAN relaxed in our DFT code, in a cell that a learned potential had quenched. A defect's structure is a minimum from a search about one site. It needn't be the lowest there, nor its charge the stable one. The cell has one defect for about 100 O, and a uniform background cancels any charge. Its O are matched to the perfect film's by the least movement, which also names any vacant site, and a distance from the defect is from the nearest of that site and its H. The O K edge is the absorption of X-rays by one O's 1s electron, in the dipole approximation, as the mean of three polarisations. The cell is made self-consistent, without spin, with a whole 1s electron or half of one taken from that O and from the cell, in the meta-GGA r²SCAN or LAK. With that density held, the empty levels are found at four special k-points. A line's energy is its level, plus the cost in total energy of the whole hole in the same functional, plus one constant for each method, which puts crystalline ZnO's highest peak at 537.6 eV, the median of seven published spectra, which span 1.1 eV. Lines are Gaussians, 1 eV wide at half height, and there are no vibrations or excitations of a second electron. Everything is for 528 to 548 eV. The edge is where the cross-section first reaches 0.25 Mb, the mean energy is weighted by it, and a peak is a maximum that stands out by 3% of the highest. An initial-state shift is the depth of r²SCAN's 1s level with no hole, less the mean in the perfect cell. For that, the levels of the half of the atoms that lie furthest from the defect are aligned with the perfect cell's. The O is the hydroxyl's, or at a vacancy the one within 4 Å whose level the vacancy changes most, up or down. It's compared with the O at the same site of the perfect film. A film's spectrum would be the mean over all its O. In, Ga and Zn count as bonded to O within 2.65, 2.35 and 2.5 Å, and to H within 2.45, 2.2 and 2.25, and H to O within 1.3.", "film's_making": "The film is modelled by 8 cubic, periodic and stoichiometric cells of 168 atoms, with no surface and no hydrogen of their own. A learned potential cooled each from a melt, at 10 K/ps from 1,900 to 700 K, at no pressure. r²SCAN relaxed the cells to zero pressure, though a cube keeps a shear stress of about 1 GPa, and aged them: it put a vacancy (neutral, and +2) or a proton at each O, or a hydride beside each metal atom, relaxed, undid that and relaxed again, and kept any form that was over 0.04 eV lower with no O–O or metal–metal bond. A wider search can still find lower ones. A sputtered or ALD film isn't made so, and its structure may differ.", "known_errors": "At three sites in r²SCAN with a whole hole, a 3×3×3 mesh in place of the four k-points changed the cross-section by 1% on average, and moved the edge and peaks by at most 0.1 eV, though a faint peak can come or go. No larger cell was tried, and no second code has repeated a spectrum.", "lab_check": "Six measured peaks of crystalline β-Ga₂O₃, In₂O₃ and Mg(OH)₂ were compared with our nearest ones. On the scale that we had fixed beforehand, from the highest peaks of ZnO and MgO, r²SCAN's with a whole hole were 1.0 eV off on average, or 30% of the peaks' spacing, which misses our bar of 15%. That matched different peaks of MgO, so after seeing the spectra we set the scale here on ZnO alone. On it the miss is 0.5 eV (15%) with a whole hole in either functional, which is no fresh test. Half a hole does as well on the oxides, but gives no separate first peak in the hydroxide. The heights weren't checked, and we found no measured spectrum of a film like these or of a defect.", "series": "O K edges: oxygen vacancies in amorphous In–Ga–Zn oxide (In:Ga:Zn = 3:1:1)", "cell": {"name": "cell 8, site 108", "atoms_with_no_defect": "In42 Ga14 Zn14 O98", "side_Å": 12.97, "film's_density_g/cm³": 6.27}, "charge": "0", "metals_about_the_vacant_site_in_the_perfect_film": "In2Zn2", "atoms_within_4_Å_of_the_defect_or_described_below,_by_their_numbers_in_this_cell,_xyz_in_Å": "the vacant site: 0.00 0.00 0.00; Zn 65: 0.72 1.33 0.29; In 22: 1.58 -0.91 -0.64; In 38: -1.26 -1.49 1.18; Zn 66: -1.59 0.88 -1.38; O 134: -2.32 -0.17 0.03; O 129: 0.07 2.23 -1.35; O 72: 0.58 -2.40 0.95; O 154: -0.56 -0.12 -2.75; O 108: -0.07 2.09 2.01; O 117: 2.53 0.55 -1.99; O 104: 2.43 2.18 0.85; O 114: 1.83 -0.13 2.99; Zn 56: 0.16 0.80 3.44; O 81: 3.39 -1.16 0.70; O 149: 1.97 -2.78 -1.40; In 29: 0.57 1.56 -3.34; O 98: -2.63 1.09 2.64; O 85: -1.43 -1.88 3.20; In 20: 3.56 0.66 1.71", "about_this_form": ["In r²SCAN this form's highest filled level lies over the conduction edge or within 0.3 eV of it, so in a larger cell the band may take its electrons."], "O": "atom 134", "is": "the most changed O within 4 Å", "neighbours_(and_how_many_O_each_metal_has)": "Zn at 1.91 Å (4 O), In at 2.04 Å (4 O), In at 2.11 Å (5 O)", "from_the_defect_Å": 2.33, "in_the_perfect_film": "Zn at 1.93 Å (4 O), In at 2.08 Å (5 O), In at 2.09 Å (5 O)", "moved_from_there_Å": 0.44, "initial-state_shift_in_r²SCAN_eV": 0.35, "of_which_the_change_from_the_perfect_film_eV": 0.43, "absorption_in_the_perfect_film": {"cross-section_in_Mb_at_every_0.5_eV_from_528_eV": {"r²SCAN, whole hole": "0.00 0.00 0.00 0.00 0.02 0.07 0.15 0.30 0.50 0.75 1.01 1.08 1.00 0.90 0.74 0.54 0.43 0.44 0.45 0.42 0.42 0.47 0.52 0.57 0.62 0.64 0.57 0.51 0.49 0.47 0.45 0.43 0.41 0.41 0.43 0.44 0.44 0.42 0.38 0.36 0.36", "r²SCAN, half a hole": "0.00 0.00 0.00 0.02 0.05 0.12 0.22 0.33 0.49 0.71 0.94 1.10 1.16 1.12 0.93 0.68 0.60 0.59 0.54 0.51 0.52 0.57 0.59 0.64 0.72 0.71 0.65 0.63 0.60 0.56 0.55 0.52 0.47 0.48 0.50 0.51 0.50 0.46 0.43 0.42 0.41", "LAK, whole hole": "0.00 0.00 0.00 0.00 0.03 0.08 0.17 0.32 0.53 0.79 1.04 1.06 0.95 0.86 0.71 0.50 0.39 0.41 0.43 0.39 0.40 0.45 0.50 0.54 0.60 0.62 0.55 0.49 0.47 0.46 0.44 0.42 0.41 0.41 0.43 0.44 0.43 0.41 0.37 0.36 0.36"}, "peaks_in_eV_(and_Mb)": {"r²SCAN, whole hole": "533.3 (1.08), 536.8 (0.45), 540.3 (0.65), 545.4 (0.44)", "r²SCAN, half a hole": "534.0 (1.16), 540.2 (0.74), 545.6 (0.52)", "LAK, whole hole": "533.2 (1.08), 536.8 (0.43), 540.4 (0.62)"}, "edge_eV": {"r²SCAN, whole hole": 531.35, "r²SCAN, half a hole": 531.14, "LAK, whole hole": 531.29}, "mean_energy_eV": {"r²SCAN, whole hole": 538.56, "r²SCAN, half a hole": 538.63, "LAK, whole hole": 538.52}}, "absorption_with_the_defect": {"cross-section_in_Mb_at_every_0.5_eV_from_528_eV": {"r²SCAN, whole hole": "0.00 0.00 0.00 0.00 0.01 0.06 0.22 0.39 0.52 0.64 0.82 0.98 0.99 0.95 0.92 0.77 0.58 0.49 0.49 0.48 0.42 0.39 0.44 0.50 0.45 0.40 0.40 0.39 0.40 0.41 0.41 0.42 0.44 0.42 0.39 0.38 0.40 0.44 0.46 0.48 0.50", "r²SCAN, half a hole": "0.00 0.00 0.00 0.00 0.03 0.14 0.32 0.49 0.57 0.65 0.79 0.91 1.03 1.17 1.17 0.95 0.75 0.69 0.65 0.57 0.50 0.53 0.60 0.56 0.49 0.49 0.47 0.46 0.48 0.49 0.48 0.50 0.48 0.44 0.41 0.42 0.47 0.49 0.51 0.55 0.56", "LAK, whole hole": "0.00 0.00 0.00 0.00 0.01 0.08 0.24 0.39 0.52 0.67 0.86 0.99 0.96 0.92 0.91 0.74 0.54 0.47 0.48 0.46 0.39 0.37 0.42 0.47 0.43 0.38 0.38 0.38 0.38 0.40 0.40 0.41 0.42 0.41 0.39 0.38 0.41 0.44 0.46 0.48 0.50"}, "peaks_in_eV_(and_Mb)": {"r²SCAN, whole hole": "533.7 (1.00), 539.5 (0.50), 544.0 (0.44)", "r²SCAN, half a hole": "534.7 (1.20), 539.1 (0.60), 543.6 (0.50)", "LAK, whole hole": "533.6 (1.00), 539.5 (0.47), 544.1 (0.42)"}, "edge_eV": {"r²SCAN, whole hole": 531.08, "r²SCAN, half a hole": 530.82, "LAK, whole hole": 531.04}, "mean_energy_eV": {"r²SCAN, whole hole": 538.48, "r²SCAN, half a hole": 538.44, "LAK, whole hole": 538.44}}, "change_from_the_perfect_film_eV": {"edge": {"r²SCAN, whole hole": -0.27, "r²SCAN, half a hole": -0.32, "LAK, whole hole": -0.25}, "mean energy": {"r²SCAN, whole hole": -0.09, "r²SCAN, half a hole": -0.19, "LAK, whole hole": -0.08}}, "run_times": ["r²SCAN ground state, with core levels and field gradients, in VASP, 2 runs (167 to 168 atoms): 690 to 702 s each on 16 vCPUs (AMD EPYC).", "r²SCAN single point with a core hole, and its absorption at that density, in VASP, 2 runs (167 to 168 atoms): 1,086 to 1,628 s each on 16 vCPUs (AMD EPYC).", "r²SCAN single point with half a core hole, and its absorption at that density, in VASP, 2 runs (167 to 168 atoms): 2,097 to 2,262 s each on 16 vCPUs (AMD EPYC, Intel Xeon).", "LAK single point with a core hole, and its absorption at that density, in VASP, 2 runs (167 to 168 atoms): 2,437 to 3,493 s each on 16 vCPUs (AMD EPYC).", "LAK ground state, with core levels and field gradients, in VASP, 2 runs (167 to 168 atoms): 721 to 1,013 s each on 16 vCPUs (AMD EPYC, Intel Xeon)."]}